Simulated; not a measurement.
{"fragment": "MoF6", "formula": "MoF6", "covered_by": "Al*, 16 in the cell, or 14.3 a nm²", "face": "Mo(110)", "about": "Part of a network of reactions for the thermal atomic layer deposition of Mo on itself. The slab was cut from the crystal at rev-vdW-DF2's lattice (a = 3.149 Å), and is 6.7 Å thick, with its lowest 50% of atoms held. In rev-vdW-DF2's tests of this slab with Cl, CO and an adatom, a finer k-mesh than the energies' moved an energy of adsorption by up to 0.03 eV (1.5%), a wider cell (where the site was the same) by 0.02 eV (0.8%), and more held layers by 0.02 eV (0.9%), where the percentages are of those energies' mean size. ", "method": "Plane-wave PAW DFT in our DFT code. rev-vdW-DF2 made the structures and vibrations, from starts that learned potentials proposed, and r²SCAN+rVV10, optB88-vdW and RPBE are single points on those structures. optB88-vdW is close kin to rev-vdW-DF2, so their agreement shows little. RPBE has no dispersion, so it binds large fragments too weakly, to the slab and to each other. A star marks what is adsorbed. Energies are electronic, with no zero-point energy unless they say so. PET-MAD ran with D3 dispersion. The slab is Mo64, with its lowest 32 atoms held, in a cell of 1.12 nm² by 27.5 Å, with a dipole correction. Its k-mesh is 2×2 shifted for structures and 3×3 for energies, which are extrapolated from a Gaussian smearing of 0.2 eV. Each energy had a search for lower electronic states. rev-vdW-DF2's also tested for a magnet, and the other methods have spin only where it found one. In a bond or a structure the slab's atoms are marked (s) and the layer's (l), and z is from the slab's highest atom under the layer alone. Atoms count as bonded within 1.22 times the sum of their covalent radii plus 0.1 Å, and hollows of different stacking aren't told apart. Wavenumbers are with the slab held still, so by the reduced mass the stretch of a bond to one of its atoms is too low, by up to about half where that atom is much the lighter. The layer is held still too, so the stretch of a heavy atom's bond to one of its light atoms can be several times too low. The layer serves as the surface. Its atoms stay near their places in the lowest arrangement found in which all touch the slab, and none of the slab's moves by over about 1.8 Å. Each energy is taken against that layer alone. Whatever the equation names is added to the whole layer. Whether such a layer would form, or last at a process's temperature, isn't tested here.", "the_layer_alone_in_rev-vdW-DF2": {"copies_by_their_bonds": {"Al to 3 Mo": 16}, "contacts_of_bonding_length_between_copies": {"Al–Al": 48}}, "known_errors": ["Against 9 binding energies of H, O and small molecules on Ru, Rh and Ir, derived from measurements, the mean absolute error was 0.33 eV (29% of the mean size) in rev-vdW-DF2, 0.49 (43%) in r²SCAN+rVV10, 0.33 (29%) in optB88-vdW and 0.29 (25%) in RPBE. In rev-vdW-DF2, all of them were too strong. RPBE's error is mostly that of NH₃ and two alkanes, which it binds too weakly or not at all. In rev-vdW-DF2, 7 differences between them of over 0.2 eV (0.61 on average) were 25% off, and 100% had the right sign. So rev-vdW-DF2 missed our pass mark (0.2 eV and 25%, with differences under 50% off and 85% right in sign). Trends between faces are barely tested. No measured case had a halogen, a precursor or a large ligand, or was on Mo or a compound.", "In all 26 whole reactions that were checked against tabulated enthalpies (of metal halides, carbonyls and RuO₄), all four methods put the way from the gaseous precursor to the film too far uphill, by a mean 1.6 to 1.9 eV a molecule (47% to 57% of the mean size). Their spread doesn't show this error, and how it's shared among the steps is unknown.", "That check is of clean faces. Among spectators only two values were checked, water's binding among O on Ru and CO's barrier to burning among O on Rh (with 0.44 of a layer, against the measured 0.5), and the mean absolute error was 0.18 eV (20% of the mean size) in rev-vdW-DF2, 0.33 (37%) in r²SCAN+rVV10, 0.18 (21%) in optB88-vdW and 0.27 (30%) in RPBE. These are too few for a pass.", "A lower arrangement may exist. A fragment that is no step's reactant has seldom had such a start.", "Of 161 random states and tops on covered faces, a search twice as long from another seed found one lower by over 0.1 eV for 29 (18%), by 1.12 eV at most, and only a higher one for 25. It found one for 1 of the 2 that had none.", "In 14 random cases with no spin in the narrower cells, VASP's r²SCAN+rVV10 gave the saddles' heights over their two ends within 0.008 eV of this program's on average (1.0% of their mean size), and 0.04 eV at worst."], "search": "The learned potential PET-MAD relaxed 112 starts, and then 96 changes to the lowest. The starts brought the free molecule down onto the layer, so a lower form may lie behind a barrier. Another learned potential relaxed the lowest again, with more starts. DFT relaxed 5 of the proposed structures.", "reaction": "MoF6(g) → MoF6*", "its_energy_eV": {"covered": {"rev-vdW-DF2": -3.46, "r²SCAN+rVV10": -4.69, "optB88-vdW": -3.79, "RPBE": -2.51, "range": "2.18 eV, 60% of their mean size (1.23 eV without RPBE)", "signs": "agree"}, "clean": {"rev-vdW-DF2": -2.59, "r²SCAN+rVV10": -3.37, "optB88-vdW": -2.81, "RPBE": -1.46}}, "rise_from_the_clean_face_eV": {"rev-vdW-DF2": -0.87, "r²SCAN+rVV10": -1.32, "optB88-vdW": -0.98, "RPBE": -1.05, "range": "0.45 eV, 43% of their mean size (0.45 eV without RPBE)", "signs": "agree"}, "in_rev-vdW-DF2": {"bonded": "F to 1 Al (×4)", "bonded_on_the_clean_face": "Mo to 2 Mo; F to 1 Mo (×4)", "bonds_to_the_slab_Å": {"F3–Al(l)": [1.76], "F4–Al(l)": [1.83], "F5–Al(l)": [1.76], "F7–Al(l)": [1.76]}, "own_bonds_Å": {"Mo1–F2": 1.87, "Mo1–F3": 2.29, "Mo1–F4": 2.08, "Mo1–F5": 2.35, "Mo1–F6": 1.87, "Mo1–F7": 2.28}, "bader_charge_e": -2.58, "bader_charges_e": {"Mo1": 2.09, "F2": -0.59, "F3": -0.89, "F4": -0.84, "F5": -0.89, "F6": -0.59, "F7": -0.88}, "work_function_eV": {"the_layer_alone": 4.59, "with_it": 5.4}, "moment_of_the_cell_μB": 2.7, "structure_Å": "Mo1 0.00 0.00 5.20; F2 -0.97 0.99 6.45; F3 1.56 -1.00 3.85; F4 -0.96 -1.38 3.98; F5 1.10 1.62 3.90; F6 1.31 -0.57 6.41; F7 -1.52 1.11 3.92; Al(l) 1.95 -1.26 2.15; Al(l) -0.87 -1.48 2.15; Al(l) 1.19 1.47 2.15; Al(l) -1.67 1.28 2.17"}, "doubts": ["Some of these results are doubtful; see the notes after them."], "notes_on_the_results": {"doubts": ["In rev-vdW-DF2 1 of 5 starts of MoF6* didn't stay as they were. The lowest of those became MoF5* + F*, 0.17 eV below the given state, which may be short-lived."]}, "run_times": ["a search for a fragment's layers with the learned potential PET-MAD (82 atoms): 610 s on 16 vCPUs (AMD EPYC).", "anneals by molecular dynamics, and relaxations with a learned potential, and not DFT (80 atoms): 119 s on one shared H100.", "relaxations with a learned potential, and not DFT, 2 runs (80 to 87 atoms): 1 to 23 s each on one shared H100.", "rev-vdW-DF2 relaxation of a slab in our DFT code, 8 runs (80 to 87 atoms): 33 to 1,201 s each on 16 vCPUs (AMD EPYC, Intel Xeon).", "rev-vdW-DF2 single point on a slab in our DFT code, with a search for lower electronic states, 5 runs (80 to 87 atoms): 63 to 747 s each on 16 vCPUs (AMD EPYC, Intel Xeon).", "a search for a fragment's poses with the learned potential PET-MAD (87 atoms): 955 s on 16 vCPUs (AMD EPYC).", "r²SCAN+rVV10 single point on a slab in our DFT code, with a search for lower electronic states, 2 runs (80 to 87 atoms): 371 to 1,064 s each on 16 vCPUs (Intel Xeon).", "optB88-vdW single point on a slab in our DFT code, with a search for lower electronic states, 2 runs (80 to 87 atoms): 86 to 371 s each on 16 vCPUs (AMD EPYC).", "RPBE single point on a slab in our DFT code, with a search for lower electronic states, 2 runs (80 to 87 atoms): 42 to 309 s each on 16 vCPUs (AMD EPYC).", "rev-vdW-DF2 force constants of an adsorbate by finite differences in our DFT code, 2 runs (87 atoms): 553 to 826 s each on 16 vCPUs (AMD EPYC)."]}